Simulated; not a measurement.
{"formula": "Rb2PbCdBr6", "space_group": "Fm-3m", "property": "band gap", "method": {"name": "HSE06, without phonons or spin–orbit coupling, but for the values that name the coupling", "program": "dft", "known_error": "In our tests on ten halides of Tl or Pb, HSE06 without spin–orbit coupling missed the measured gap by 0.3 eV on average, either way."}, "notes": ["HSE06's band edges were sought on its k-mesh, at points where the ground state's bands lie at or near their edges, and where its own levels pointed to a narrower gap. So a place that symmetry doesn't fix is usually taken from those bands, and is only rough.", "The change that spin–orbit coupling makes to the gap is from HSE06 made self-consistent with it.", "In our tests on five halides of Tl or Pb, HSE06's gap with the coupling was 0.4 to 1.0 eV narrower than the measured one.", "Coordinates of k are in the reciprocal axes of the conventional cell."], "structure": {"cell": {"a": 11.321}, "sites": [["Rb", "8c", 0.25, 0.25, 0.25], ["Pb", "4a", 0, 0, 0], ["Cd", "4b", 0.5, 0.5, 0.5], ["Br", "24e", 0.2589, 0, 0]], "relaxed_in": "r²SCAN+rVV10", "starting_structure": "a calculated one from the Alexandria database"}, "values": {"band_gap_eV": 2.61, "gap_type": "indirect", "valence_top_at": "X", "conduction_bottom_at": "L", "least_direct_gap_eV": 3.51, "least_direct_gap_at": "near k = (0.67, 0.41, 0.41)", "band_gap_with_spin_orbit_eV": 2.39, "least_direct_gap_with_spin_orbit_eV": 3.27}, "ground_state": {"method": "r²SCAN+rVV10", "program": "dft", "energy_above_hull_meV_per_atom": 65, "band_gap_eV": 2.23, "band_gap_with_spin_orbit_eV": 2.03, "magnetic_order": "none"}, "run_times": {"this_property": ["HSE06 single point with band energies, 2 runs (10 atoms): 11 s (2×2×2 k-mesh, bands at 1 k-point) and 19 s (3×3×3 k-mesh, bands at 4 k-points) on 16 vCPUs (Intel Xeon).", "HSE06+SOC single point with band energies (10 atoms, 2×2×2 k-mesh, bands at 1 k-point): 27 s on 16 vCPUs (Intel Xeon).", "Together these used 15 vCPU-minutes."]}}